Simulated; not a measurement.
{"series": "O as an interstitial at the interfaces of RuAl (CsCl type)", "what_changes": "the other material or the faces that meet", "about": "These values are gathered from the members' own records, and the series may have further members that aren't given here. A pair of members is compared in the methods that have both. The methods disagree on it if two put it in opposite orders, each by more than any stated margin, and it's otherwise too close to tell if one is within that margin. Signs are counted likewise. A percentage is null where the mean size is within the margin. Agreement between methods doesn't show that they're right.", "quantities": [{"quantity": "segregation energy, in eV: the guest's lowest form at the interface less its lowest in the bulk, so negative where it's bound", "methods_and_checks": ["r²SCAN relaxations, from a learned potential's search, with the other methods as single points on those structures, scaled to their own lattices. They're at 0 K, with one guest in a small periodic cell. A guest is kept to its named sort of site, in the bulk too, though it may prefer another. In our tests on 6 cases at interfaces, twice the area moved the lowest segregation energy by 0.04 eV on average (8% of the mean size, and at most 0.11 eV), and the change in the work of separation by 0.07 eV on average (8% of the mean size, and at most 0.18 eV). Harder searches on other potentials found a form over 0.05 eV lower, in the bulk or at the interface, in none of 20 random cases, and on the faces in 4 of 20. None of those tests had a compound wire or SiO2. An added guest in a conducting compound has many forms. Too few measurements could be compared to pass or fail our segregation energies at interfaces. Against the only one, a loosely measured enthalpy at Al's interface with Al₂O₃, r²SCAN bound the guest too weakly, by 57% of the measured size."], "members": [{"member": "coincidence interface of RuAl(110) with N-terminated TiN(111)", "r²SCAN": -0.61, "PBEsol": -0.55, "RPBE": -0.64}, {"member": "coincidence interface of RuAl(110) with Si-terminated 3C-SiC(111)", "r²SCAN": -2.63, "PBEsol": -2.41, "RPBE": -2.49}, {"member": "coincidence interface of RuAl(110) with Ti-terminated TiN(111)", "r²SCAN": -2.33, "PBEsol": -2.33, "RPBE": -2.27}, {"member": "coincidence interface of RuAl(110) with Ti(0001)", "note": "A form at the interface that relaxed about 1.5 eV lower isn't counted, since in it the guest had moved into a grain. In its lowest form at the interface the guest has slipped into or just under the first layer of the Ti, and deeper places there may be lower still.", "r²SCAN": -3.6, "PBEsol": -3.77, "RPBE": -3.5}, {"member": "coincidence interface of RuAl(110) with Ta-terminated WC-type TaN(0001)", "r²SCAN": -1.7, "PBEsol": -1.88, "RPBE": -1.73}, {"member": "metastable form of the coincidence interface of RuAl(110) with O-terminated α-quartz SiO2(0001)", "note": "The clean interface is only metastable. In r²SCAN, at the interface, the final single point has forces of up to 0.34 eV/Å, so the form may lie somewhat lower. In r²SCAN and RPBE, at the interface, the cell without the guest is magnetic, which may be an artefact.", "r²SCAN": -2.76, "PBEsol": -2.71, "RPBE": -2.79}, {"member": "coincidence interface of RuAl(110) with O-terminated α-quartz SiO2(0001)", "note": "In r²SCAN, at the interface, the final single point has forces of up to 0.26 eV/Å, so the form may lie somewhat lower. In r²SCAN and RPBE, at the interface, the cell without the guest is magnetic, which may be an artefact.", "r²SCAN": -3.16, "PBEsol": -3.15, "RPBE": -3.16}], "agreement": {"margin": 0.05, "all methods": {"on_each_member's_sign": {"agree": 7, "disagree": 0}, "on_each_pair's_order": {"agree": 21, "disagree": 0}}, "PBEsol against r²SCAN": {"on_each_member's_sign": {"agree": 7, "disagree": 0}, "on_each_pair's_order": {"agree": 21, "disagree": 0}, "mean_difference": -0.00143, "mean_absolute_difference_as_percent_of_the_mean_size": 4.1, "mean_absolute_difference_in_changes_between_members_as_percent_of_their_mean_size": 13.9}, "RPBE against r²SCAN": {"on_each_member's_sign": {"agree": 7, "disagree": 0}, "on_each_pair's_order": {"agree": 21, "disagree": 0}, "mean_difference": 0.03, "mean_absolute_difference_as_percent_of_the_mean_size": 2.3, "mean_absolute_difference_in_changes_between_members_as_percent_of_their_mean_size": 7.0}}}, {"quantity": "change in the ideal work of separation, in eV for each guest, when the interface is parted into two free faces, with the guest on the face of the wire", "methods_and_checks": ["r²SCAN relaxations, from a learned potential's search, with the other methods as single points on those structures, scaled to their own lattices. They're at 0 K, with one guest in a small periodic cell. A guest is kept to its named sort of site, in the bulk too, though it may prefer another. In our tests on 6 cases at interfaces, twice the area moved the lowest segregation energy by 0.04 eV on average (8% of the mean size, and at most 0.11 eV), and the change in the work of separation by 0.07 eV on average (8% of the mean size, and at most 0.18 eV). Harder searches on other potentials found a form over 0.05 eV lower, in the bulk or at the interface, in none of 20 random cases, and on the faces in 4 of 20. None of those tests had a compound wire or SiO2. An added guest in a conducting compound has many forms. This sort missed its lab check, of the sign of a guest's effect on adhesion. With the guest in the lowest form that counted on either face, r²SCAN (in some cases r²SCAN+rVV10) had the right sign in 12 of 13 cases where it lowers a measured adhesion, and in 6 of 11 where it raises one (3 of 11 before we found values on oxides' faces unsound, and stopped counting them). With the guest kept on the wire's face those were 9 of 13 and 9 of 11. Most of the measurements are loose, and a bare face can be far more reactive than a real one."], "members": [{"member": "coincidence interface of RuAl(110) with N-terminated TiN(111)", "note": "In r²SCAN, on the faces, the cell without the guest is magnetic, which may be an artefact.", "r²SCAN": -1.62, "PBEsol": -1.85, "RPBE": -1.81}, {"member": "coincidence interface of RuAl(110) with Si-terminated 3C-SiC(111)", "note": "In r²SCAN, PBEsol and RPBE, on the faces, the cell without the guest is magnetic, and the guest can change its moments. ", "r²SCAN": 0.36, "PBEsol": -0.01, "RPBE": 0.01}, {"member": "coincidence interface of RuAl(110) with Ti-terminated TiN(111)", "note": "In r²SCAN, PBEsol and RPBE, on the faces, the cell without the guest is magnetic, and the guest can change its moments. The clean RuAl parts more easily within itself, so this isn't where the joint would break, and its own atoms may also gain by staying on the other face.", "r²SCAN": 0.09, "PBEsol": -0.08, "RPBE": -0.19}, {"member": "coincidence interface of RuAl(110) with Ti(0001)", "note": "A form at the interface that relaxed about 1.5 eV lower isn't counted, since in it the guest had moved into a grain. In its lowest form at the interface the guest has slipped into or just under the first layer of the Ti, and deeper places there may be lower still. In r²SCAN, PBEsol and RPBE, on the faces, the cell without the guest is magnetic, and the guest can change its moments. The clean RuAl parts more easily within itself, so this isn't where the joint would break, and its own atoms may also gain by staying on the other face.", "r²SCAN": 1.31, "PBEsol": 1.33, "RPBE": 1.0}, {"member": "coincidence interface of RuAl(110) with Ta-terminated WC-type TaN(0001)", "note": "In r²SCAN, on the faces, the program questioned a state or an energy (lower_state_not_reached). In r²SCAN, on the faces, the cell without the guest is magnetic, which may be an artefact. The clean RuAl parts more easily within itself, so this isn't where the joint would break, and its own atoms may also gain by staying on the other face.", "r²SCAN": -0.6, "PBEsol": -0.57, "RPBE": -0.78}, {"member": "metastable form of the coincidence interface of RuAl(110) with O-terminated α-quartz SiO2(0001)", "note": "The clean interface is only metastable. In r²SCAN, at the interface, the final single point has forces of up to 0.34 eV/Å, so the form may lie somewhat lower. In r²SCAN and RPBE, at the interface, the cell without the guest is magnetic, which may be an artefact. In r²SCAN, PBEsol and RPBE, on the faces, the cell without the guest is magnetic, and the guest can change its moments. The clean RuAl parts more easily within itself, so this isn't where the joint would break, and its own atoms may also gain by staying on the other face. So its faces are metastable, and the value of a guest that disturbs them is unsure by up to about 2.1 eV. The bare oxygen-rich face is far more reactive than a real one, and the lowest way of pairing its oxygens wasn't searched for.", "r²SCAN": -0.93, "PBEsol": -0.96, "RPBE": -1.1}, {"member": "coincidence interface of RuAl(110) with O-terminated α-quartz SiO2(0001)", "note": "In r²SCAN, at the interface, the final single point has forces of up to 0.26 eV/Å, so the form may lie somewhat lower. In r²SCAN and RPBE, at the interface, the cell without the guest is magnetic, which may be an artefact. In r²SCAN and RPBE, on the faces, the cell without the guest is magnetic, which may be an artefact. The clean RuAl parts more easily within itself, so this isn't where the joint would break, and its own atoms may also gain by staying on the other face. So its faces are metastable, and the value of a guest that disturbs them is unsure by up to about 1.3 eV. The bare oxygen-rich face is far more reactive than a real one, and the lowest way of pairing its oxygens wasn't searched for.", "r²SCAN": -0.93, "PBEsol": -0.81, "RPBE": -1.02}], "agreement": {"margin": 0.05, "all methods": {"on_each_member's_sign": {"agree": 5, "disagree": 1, "too_close_to_tell": 1}, "on_each_pair's_order": {"agree": 20, "disagree": 0, "too_close_to_tell": 1}}, "PBEsol against r²SCAN": {"on_each_member's_sign": {"agree": 5, "disagree": 1, "too_close_to_tell": 1}, "on_each_pair's_order": {"agree": 20, "disagree": 0, "too_close_to_tell": 1}, "mean_difference": -0.09, "mean_absolute_difference_as_percent_of_the_mean_size": 16.6, "mean_absolute_difference_in_changes_between_members_as_percent_of_their_mean_size": 17.6}, "RPBE against r²SCAN": {"on_each_member's_sign": {"agree": 5, "disagree": 1, "too_close_to_tell": 1}, "on_each_pair's_order": {"agree": 20, "disagree": 0, "too_close_to_tell": 1}, "mean_difference": -0.224, "mean_absolute_difference_as_percent_of_the_mean_size": 26.9, "mean_absolute_difference_in_changes_between_members_as_percent_of_their_mean_size": 9.4}}}, {"quantity": "change in the ideal work of separation, in eV for each guest, when the interface is parted into two free faces, with the guest on the face of the other material", "methods_and_checks": ["r²SCAN relaxations, from a learned potential's search, with the other methods as single points on those structures, scaled to their own lattices. They're at 0 K, with one guest in a small periodic cell. A guest is kept to its named sort of site, in the bulk too, though it may prefer another. In our tests on 6 cases at interfaces, twice the area moved the lowest segregation energy by 0.04 eV on average (8% of the mean size, and at most 0.11 eV), and the change in the work of separation by 0.07 eV on average (8% of the mean size, and at most 0.18 eV). Harder searches on other potentials found a form over 0.05 eV lower, in the bulk or at the interface, in none of 20 random cases, and on the faces in 4 of 20. None of those tests had a compound wire or SiO2. An added guest in a conducting compound has many forms. This sort missed its lab check, of the sign of a guest's effect on adhesion. With the guest in the lowest form that counted on either face, r²SCAN (in some cases r²SCAN+rVV10) had the right sign in 12 of 13 cases where it lowers a measured adhesion, and in 6 of 11 where it raises one (3 of 11 before we found values on oxides' faces unsound, and stopped counting them). With the guest kept on the wire's face those were 9 of 13 and 9 of 11. Most of the measurements are loose, and a bare face can be far more reactive than a real one."], "members": [{"member": "coincidence interface of RuAl(110) with N-terminated TiN(111)", "note": "In r²SCAN, on the faces, the cell without the guest is magnetic, which may be an artefact.", "r²SCAN": 0.77, "PBEsol": 1.14, "RPBE": 0.03}, {"member": "coincidence interface of RuAl(110) with Si-terminated 3C-SiC(111)", "note": "In r²SCAN, PBEsol and RPBE, on the faces, the cell without the guest is magnetic, and the guest can change its moments. ", "r²SCAN": -0.38, "PBEsol": -0.96, "RPBE": -0.84}, {"member": "coincidence interface of RuAl(110) with Ti-terminated TiN(111)", "note": "In r²SCAN, PBEsol and RPBE, on the faces, the cell without the guest is magnetic, and the guest can change its moments. The clean RuAl parts more easily within itself, so this isn't where the joint would break, and its own atoms may also gain by staying on the other face.", "r²SCAN": -2.32, "PBEsol": -2.37, "RPBE": -2.47}, {"member": "coincidence interface of RuAl(110) with Ti(0001)", "note": "A form at the interface that relaxed about 1.5 eV lower isn't counted, since in it the guest had moved into a grain. In its lowest form at the interface the guest has slipped into or just under the first layer of the Ti, and deeper places there may be lower still. In r²SCAN, PBEsol and RPBE, on the faces, the cell without the guest is magnetic, and the guest can change its moments. The clean RuAl parts more easily within itself, so this isn't where the joint would break, and its own atoms may also gain by staying on the other face.", "r²SCAN": -1.38, "PBEsol": -1.46, "RPBE": -1.69}, {"member": "coincidence interface of RuAl(110) with Ta-terminated WC-type TaN(0001)", "note": "In r²SCAN, on the faces, the program questioned a state or an energy (lower_state_not_reached). In r²SCAN, on the faces, the cell without the guest is magnetic, which may be an artefact. The clean RuAl parts more easily within itself, so this isn't where the joint would break, and its own atoms may also gain by staying on the other face.", "r²SCAN": -3.04, "PBEsol": -2.89, "RPBE": -3.07}], "agreement": {"margin": 0.05, "all methods": {"on_each_member's_sign": {"agree": 4, "disagree": 0, "too_close_to_tell": 1}, "on_each_pair's_order": {"agree": 10, "disagree": 0}}, "PBEsol against r²SCAN": {"on_each_member's_sign": {"agree": 5, "disagree": 0}, "on_each_pair's_order": {"agree": 10, "disagree": 0}, "mean_difference": -0.038, "mean_absolute_difference_as_percent_of_the_mean_size": 15.6, "mean_absolute_difference_in_changes_between_members_as_percent_of_their_mean_size": 22.3}, "RPBE against r²SCAN": {"on_each_member's_sign": {"agree": 4, "disagree": 0, "too_close_to_tell": 1}, "on_each_pair's_order": {"agree": 10, "disagree": 0}, "mean_difference": -0.338, "mean_absolute_difference_as_percent_of_the_mean_size": 21.4, "mean_absolute_difference_in_changes_between_members_as_percent_of_their_mean_size": 18.1}}}]}